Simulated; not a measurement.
{"formula": "Ca8Bi4H2O", "space_group": "I4/mmm", "property": "band gap", "method": {"name": "HSE06, without phonons or spin–orbit coupling, but for the values that name the coupling", "program": "dft", "known_error": "In our tests on 56 compounds of Tl, Pb or Bi, HSE06 without spin–orbit coupling missed the measured gap by 0.5 eV on average, and was usually too wide."}, "notes": ["The change that spin–orbit coupling makes to the gap is from HSE06 made self-consistent with it.", "In our tests on 16 gaps under 4 eV, HSE06 with the coupling was 0.2 eV narrower than measured on average, and it can be 1 eV narrower in an ionic crystal.", "Coordinates of k are in the reciprocal axes of the conventional cell."], "structure": {"cell": {"a": 4.672, "c": 34}, "sites": [["Ca", "4c", 0, 0.5, 0], ["Ca", "4d", 0, 0.5, 0.25], ["Ca", "4e", 0, 0, 0.0811], ["Ca", "4e", 0, 0, 0.3384], ["Bi", "4e", 0, 0, 0.1779], ["Bi", "4e", 0, 0, 0.432], ["O", "2a", 0, 0, 0], ["H", "4e", 0, 0, 0.2713]], "relaxed_in": "r²SCAN+rVV10", "starting_structure": "a calculated one, made by putting other elements into a structure from the Materials Project or the Crystallography Open Database and relaxing it with the learned potential PET-OMat"}, "values": {"band_gap_eV": 1.25, "gap_type": "indirect", "valence_top_at": "zone-boundary point k = (0, 0, 1)", "conduction_bottom_at": "zone-boundary point k = (0.5, 0.5, 0)", "least_direct_gap_eV": 1.43, "least_direct_gap_at": "zone-boundary point k = (0, 0, 1)", "band_gap_with_spin_orbit_eV": 0.78, "least_direct_gap_with_spin_orbit_eV": 0.96}, "ground_state": {"method": "r²SCAN+rVV10", "program": "dft", "energy_above_hull_meV_per_atom": 3, "band_gap_eV": 1.0, "band_gap_with_spin_orbit_eV": 0.57, "magnetic_order": "none"}, "run_times": {"this_property": ["HSE06 single point with band energies, 2 runs (15 atoms): 12 s (49 k-points, bands at 3 k-points) and 21 s (25 k-points, bands at 2 k-points) on 16 vCPUs (AMD EPYC).", "HSE06+SOC single point with band energies (15 atoms, 25 k-points, bands at 2 k-points): 59 s on 32 vCPUs (AMD EPYC).", "Together these used 40 vCPU-minutes."]}}